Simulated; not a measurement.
{"fragment": "AlH3(N(CH3)3)", "formula": "AlC3H12N", "covered_by": "N(CH3)2*, 5 in the cell, or 3.6 a nm²", "face": "Al₃Ta(110)", "about": "Part of a network of reactions for the thermal atomic layer deposition of Al3Ta on itself. The slab was cut from the crystal at rev-vdW-DF2's lattice (a = 3.846, c = 8.550 Å), and is 8.1 Å thick, with its lowest 57% of atoms held and Al outermost. In rev-vdW-DF2 it had the lowest surface energy of 23 endings of 9 low-index faces that aren't polar, each in its smallest cell, at chemical potentials midway between those of the film's equilibria with its two neighbouring solids. In rev-vdW-DF2's tests of this slab with Cl, CO and an adatom, a finer k-mesh than the energies' moved an energy of adsorption by up to 0.01 eV (0.7%), a wider cell (where the site was the same) by 0.01 eV (0.6%), and more held layers by 0.04 eV (2.3%), where the percentages are of those energies' mean size.", "method": "Plane-wave PAW DFT in our DFT code. rev-vdW-DF2 made the structures and vibrations, from starts that learned potentials proposed, and r²SCAN+rVV10, optB88-vdW and RPBE are single points on those structures. optB88-vdW is close kin to rev-vdW-DF2, so their agreement shows little. RPBE has no dispersion, so it binds large fragments too weakly, to the slab and to each other. A star marks what is adsorbed. Energies are electronic, with no zero-point energy unless they say so. PET-MAD ran with D3 dispersion. The slab is Al66Ta18, with its lowest 48 atoms held, in a cell of 1.40 nm² by 27.5 Å, with a dipole correction. Its k-mesh is 2×2 shifted for structures and 3×3 for energies, which are extrapolated from a Gaussian smearing of 0.2 eV. Each energy had a search for lower electronic states. rev-vdW-DF2's also tested for a magnet, and the other methods have spin only where it found one. In a bond or a structure the slab's atoms are marked (s) and the layer's (l), and z is from the slab's highest atom under the layer alone. Atoms count as bonded within 1.22 times the sum of their covalent radii plus 0.1 Å, and hollows of different stacking aren't told apart. Wavenumbers are with the slab held still, so by the reduced mass the stretch of a bond to one of its atoms is too low, by up to about half where that atom is much the lighter. The layer is held still too, so the stretch of a heavy atom's bond to one of its light atoms can be several times too low. The layer's copies are spectators, and whatever the equation names is added to them. Every structure has that same count, which stay whole on the slab but are arranged anew, and its energy is taken against the layer alone, as its own search arranged it, which needn't be the lowest way. What is added can squeeze the spectators into the rest of a small cell, which can cost more than on a wide face at this coverage. Only a metal atom that is added, bare or in a complex, may bond to spectators, and not if one of its ligands is their like. Any other bond to one counts as another species, and so as another step. Whether such a layer would form, or last at a process's temperature, isn't tested here.", "the_layer_alone_in_rev-vdW-DF2": {"copies_by_their_bonds": {"N to 2 Al": 5}}, "known_errors": ["Against 9 binding energies of H, O and small molecules on Ru, Rh and Ir, derived from measurements, the mean absolute error was 0.33 eV (29% of the mean size) in rev-vdW-DF2, 0.49 (43%) in r²SCAN+rVV10, 0.33 (29%) in optB88-vdW and 0.29 (25%) in RPBE. In rev-vdW-DF2, all of them were too strong. RPBE's error is mostly that of NH₃ and two alkanes, which it binds too weakly or not at all. In rev-vdW-DF2, 7 differences between them of over 0.2 eV (0.61 on average) were 25% off, and 100% had the right sign. So rev-vdW-DF2 missed our pass mark (0.2 eV and 25%, with differences under 50% off and 85% right in sign). Trends between faces are barely tested. No measured case had a halogen, a precursor or a large ligand, or was on Mo or a compound.", "In all 26 whole reactions that were checked against tabulated enthalpies (of metal halides, carbonyls and RuO₄), all four methods put the way from the gaseous precursor to the film too far uphill, by a mean 1.6 to 1.9 eV a molecule (47% to 57% of the mean size). Their spread doesn't show this error, and how it's shared among the steps is unknown.", "That check is of clean faces. Among spectators only two values were checked, water's binding among O on Ru and CO's barrier to burning among O on Rh (with 0.44 of a layer, against the measured 0.5), and the mean absolute error was 0.18 eV (20% of the mean size) in rev-vdW-DF2, 0.33 (37%) in r²SCAN+rVV10, 0.18 (21%) in optB88-vdW and 0.27 (30%) in RPBE. These are too few for a pass.", "A lower arrangement may exist. A fragment that is no step's reactant has seldom had such a start.", "Of 161 random states and tops on covered faces, a search twice as long from another seed found one lower by over 0.1 eV for 29 (18%), by 1.12 eV at most, and only a higher one for 25. It found one for 1 of the 2 that had none.", "In 14 random cases with no spin in the narrower cells, VASP's r²SCAN+rVV10 gave the saddles' heights over their two ends within 0.008 eV of this program's on average (1.0% of their mean size), and 0.04 eV at worst."], "search": "The learned potential PET-MAD relaxed 56 starts, and then 32 changes to the lowest. The starts brought the free molecule down onto the layer or into a hole in it, or took its poses from the clean face, so a lower form may lie behind a barrier. Some were set aside, as it broke up (5 starts); one of the slab's atoms left its site (1 start). Another learned potential relaxed the lowest again. DFT relaxed 4 of the proposed structures.", "reaction": "AlH3(N(CH3)3)(g) → AlH3(N(CH3)3)*", "its_energy_eV": {"covered": {"rev-vdW-DF2": -0.51, "r²SCAN+rVV10": -0.56, "optB88-vdW": -0.68, "RPBE": 0.33, "range": "1.01 eV, 194% of their mean size (0.17 eV without RPBE)", "signs": "differ, but only by RPBE's"}, "clean": {"rev-vdW-DF2": -1.6, "r²SCAN+rVV10": -1.83, "optB88-vdW": -1.53, "RPBE": -0.76}}, "rise_from_the_clean_face_eV": {"rev-vdW-DF2": 1.09, "r²SCAN+rVV10": 1.27, "optB88-vdW": 0.85, "RPBE": 1.09, "range": "0.42 eV, 39% of their mean size (0.42 eV without RPBE)", "signs": "agree"}, "in_rev-vdW-DF2": {"bonded": "it lies clear of the slab", "bonded_on_the_clean_face": "Al to 4 Al and 1 Ta; H to 1 Al (×3)", "bonds_to_the_slab_Å": "none, and the nearest contact is 3.40 Å", "own_bonds_Å": {"Al1–N6": 2.05, "C2–N6": 1.48, "N6–C7": 1.48, "N6–C11": 1.48, "Al1–H15": 1.61, "Al1–H16": 1.61, "Al1–H17": 1.61}, "bader_charge_e": -0.0, "bader_charges_e": {"Al1": 2.23, "C2": 0.29, "N6": -1.12, "C7": 0.28, "C11": 0.28}, "work_function_eV": {"the_layer_alone": 3.1, "with_it": 2.94}, "wavenumbers_cm-1": "43 44 48 61 65 68 207 214 235 257 293 295 301 403 420 513 514 536 725 752 767 824 990 998 1042 1089 1091 1219 1235 1236 1390 1392 1425 1431 1436 1439 1451 1454 1466 1771 1784 1799 2919 2923 2932 3001 3004 3014 3035 3038 3048", "to_the_nearest_spectators_Å": ["C11–H(l) 2.67", "C7–H(l) 2.69", "Al1–H(l) 3.10"], "structure_Å": "Al1 0.00 0.00 4.73; C2 2.34 0.01 6.45; H3 1.91 0.92 6.90; H4 1.90 -0.87 6.92; H5 3.44 0.01 6.60; N6 2.03 0.00 5.00; C7 2.62 1.19 4.34; H8 2.38 1.16 3.27; H9 2.18 2.10 4.78; H10 3.71 1.20 4.47; C11 2.61 -1.22 4.37; H12 3.70 -1.24 4.51; H13 2.16 -2.11 4.83; H14 2.38 -1.21 3.30; H15 -0.07 -0.02 3.12; H16 -0.41 1.38 5.45; H17 -0.41 -1.37 5.48; H(l) 3.77 -3.00 2.76; H(l) 3.75 3.15 2.89; H(l) -2.36 -1.12 3.07"}, "notes": ["AlH3(N(CH3)3)* is bound differently on the clean face (Al to 4 Al and 1 Ta; H to 1 Al (×3)), so the two faces' values are of unlike states."], "doubts": ["Some of these results are doubtful; see the notes after them."], "notes_on_the_results": {"doubts": ["In rev-vdW-DF2 2 of 4 starts of AlH3(N(CH3)3)* didn't stay as they were. The lowest of those became AlH3* + N(CH3)3*, 0.25 eV below the given state, which may be short-lived."]}, "run_times": ["a search for a fragment's layers with the learned potential PET-MAD (174 atoms): 5,022 s on 16 vCPUs (AMD EPYC).", "anneals by molecular dynamics, and relaxations with a learned potential, and not DFT (129 atoms): 74 s on one shared H100.", "relaxations with a learned potential, and not DFT, 2 runs (129 to 146 atoms): 1 to 2 s each on one shared H100.", "rev-vdW-DF2 relaxation of a slab in our DFT code, 8 runs (129 to 146 atoms): 98 to 518 s each on 16 vCPUs (AMD EPYC, Intel Xeon).", "rev-vdW-DF2 single point on a slab in our DFT code, with a search for lower electronic states, 7 runs (129 to 146 atoms): 41 to 697 s each on 16 vCPUs (AMD EPYC, Intel Xeon).", "a search for a fragment's poses with the learned potential PET-MAD (101 atoms): 1,610 s on 16 vCPUs (AMD EPYC).", "a search for a fragment's poses among spectators with the learned potential PET-MAD, 2 runs (146 atoms): 1,230 to 1,518 s each on 16 vCPUs (AMD EPYC).", "r²SCAN+rVV10 single point on a slab in our DFT code, with a search for lower electronic states, 4 runs (129 to 146 atoms): 161 to 260 s each on 16 vCPUs (AMD EPYC).", "optB88-vdW single point on a slab in our DFT code, with a search for lower electronic states, 4 runs (129 to 146 atoms): 82 to 97 s each on 16 vCPUs (AMD EPYC, Intel Xeon).", "RPBE single point on a slab in our DFT code, with a search for lower electronic states, 4 runs (129 to 146 atoms): 44 to 57 s each on 16 vCPUs (AMD EPYC).", "rev-vdW-DF2 force constants of an adsorbate by finite differences in our DFT code, 3 runs (146 atoms): 414 to 1,376 s each on 16 vCPUs (AMD EPYC, Intel Xeon).", "rev-vdW-DF2 relaxation with a molecule's height held in our DFT code, with the learned potential PET-MAD choosing the steps, 2 runs (146 atoms): 409 to 452 s each on 16 vCPUs (AMD EPYC)."]}